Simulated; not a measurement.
{"formula": "CrSnAsO6", "space_group": "P4_2nm", "property": "piezoelectric response", "method": {"name": "r²SCAN+U (U = 1 eV on Cr), from the Berry phases and stresses of strained cells, the Born charges and the vibrations at Γ, at 0 K, with those charges from Berry phases, and with the electronic permittivity in HSE06, in its magnetic order and averaged over that order's domains", "program": "dft", "known_error": "In our tests of r²SCAN on three crystals like wurtzite, d₃₃ was 2 to 20% from the measured one, and a soft crystal's coefficients, or those whose electrons' and atoms' parts largely cancel, can be much further off; none of those tests was on a magnet."}, "notes": ["Perturbation theory here doesn't take r²SCAN with spin, so the electronic permittivity, on which k² and g rest in part, is HSE06's. In our tests HSE06's electronic permittivity was 5% below the measured one in MnO, and 7 to 25% below PBEsol+U's in four oxides.", "The coefficients are the independent ones of one structural domain, in Voigt's notation, with x along a and y in the plane of a and b. e is for a held strain, and d for a free crystal. Both change sign in the inverted crystal.", "The values leave out spin–orbit coupling.", "The remaining notes are on the crystal's structure and ground state.", "In our tests on oxides, the gap in r²SCAN with a U missed measured ones by 0.5 eV on average, and was about as often too wide as too narrow.", "r²SCAN+U can choose the wrong magnetic order, or give one to a crystal that really has none."], "caution": "Some of these results are doubtful; see the notes after them.", "structure": {"cell": {"a": 4.548, "c": 8.997}, "sites": [["Cr", "2a", 0, 0, 0], ["Sn", "2a", 0, 0, 0.3315], ["As", "2a", 0, 0, 0.6657], ["O", "4c", 0.1824, 0.1824, 0.8229], ["O", "4c", 0.1912, 0.1912, 0.5134], ["O", "4c", 0.2111, 0.2111, 0.1623]], "relaxed_in": "r²SCAN+U (U = 1 eV on Cr)", "starting_structure": "a calculated one from the Alexandria database"}, "values": {"largest_longitudinal_e_C_per_m2": 0.06, "largest_longitudinal_d_pC_per_N": 0.2, "largest_shear_d_pC_per_N": 0.3, "size_of_hydrostatic_d_pC_per_N": 0.1, "largest_longitudinal_g_mV_m_per_N": 2.2, "largest_thickness_coupling_k2_percent": 0.0, "largest_shear_thickness_coupling_k2_percent": 0.0, "largest_clamped_film_e31f_C_per_m2": 0.06, "largest_harvesting_figure_GPa": 0.04, "e_C_per_m2": {"e15": 0.0, "e31": -0.05, "e33": 0.06}, "d_pC_per_N": {"d15": 0.0, "d31": -0.2, "d33": 0.2}, "elastic_constants_GPa": {"C11": 296, "C12": 193, "C13": 149, "C33": 501, "C44": 121, "C66": 230}}, "ground_state": {"method": "r²SCAN+U", "program": "dft", "energy_above_hull_meV_per_atom": 28, "magnetic_order": "antiferromagnetic"}, "notes_on_the_results": {"notes": ["The longitudinal e is largest in size along c, at +0.06 C/m². Of that, 0.00 comes from the electrons with the atoms held, and +0.06 from the atoms' shifts, to which the vibration at 319 cm⁻¹ (61% Sn, 17% Cr and 15% As, by kinetic energy) gives +0.10.", "A plate's most nearly longitudinal thickness vibration has a coupling k² of under 0.1%, however the plate is cut. A shear thickness vibration's k² is under 0.1% in any cut.", "In a film that its substrate holds in the plane, the transverse coefficient e₃₁,f, which is the charge on its faces for a stretch in the plane, is up to 0.06 C/m² in size, with the film's normal along c. With that normal, e₃₁,f is −0.06 C/m² for any stretch in the plane. Of the −0.06, 0.00 comes from the electrons with the atoms held, and −0.06 from the atoms' shifts, to which the vibration at 319 cm⁻¹ (61% Sn, 17% Cr and 15% As, by kinetic energy) gives −0.09. The harvesting figure e₃₁,f²/ε is under 0.1 GPa.", "In size, the largest longitudinal d is 0.2 pC/N, along c. The largest voltage coefficient g of a plate with electrodes on its faces, which is d over the free crystal's permittivity, both along its normal, is 2.2 mV m/N, along c. The largest shear coefficient of any cut is 0.3 pC/N in size, with the field along any direction 36° from c, and the shear in a plane that contains the field. The hydrostatic coefficient, which is the polarisation that an equal pressure on all sides gives, is 0.1 pC/N in size. For a field along the polar axis, in whichever sense gives the larger result, the least of the three principal strain coefficients is −0.2 pC/N. That is no further from zero than its error of 0.8 pC/N, so its sign isn't settled.", "No total e here reaches 0.1 C/m², and two programs' values can differ by 0.02 C/m², so e and the figures that follow from it are rough.", "For comparison, the crystal was relaxed again and calculated wholly in PBEsol, with a U of 2.8 eV on Cr. Its volume there is 0.5% larger. Its gap on the k-mesh is then 1.63 eV. That gives a largest longitudinal e of 0.04 C/m² and d of 0.2 pC/N. That relaxation, and any run in PBEsol with phonons or Berry phases, count in this record's times, but not in its values."]}, "run_times": {"this_property": ["r²SCAN+U finite-difference Γ-point phonons with their ground state (36 atoms, 54 k-points, spin-polarised): 36 min on 16 vCPUs (Intel Xeon).", "r²SCAN+U single point with Berry-phase polarisation, 64 runs (36 atoms, spin-polarised): from 28 s (54 k-points) to 3.4 min (112 k-points) on 16 vCPUs, summing to 2.1 h.", "HSE06 single point (36 atoms, 12 k-points, spin-polarised): 1.7 min on 16 vCPUs (Intel Xeon).", "HSE06 DFPT permittivity and Born charges with their ground state (36 atoms, 12 k-points, further k-points of its own for the field's response, spin-polarised): 12 min on 32 vCPUs (Intel Xeon).", "PBEsol+U single point (36 atoms, 24 k-points, spin-polarised): 30 s on 4 vCPUs (AMD EPYC).", "PBEsol+U single point (36 atoms, 96 k-points, spin-polarised): 30 s on 16 vCPUs (AMD EPYC).", "PBEsol+U relaxation (36 atoms, 24 k-points, spin-polarised, 6 steps): 22 s on 16 vCPUs (AMD EPYC).", "PBEsol+U single point with band energies, 2 runs (36 atoms, 96 k-points, spin-polarised): 41 s (bands at 20 k-points) and 70 s (bands at 67 k-points) on 16 vCPUs (AMD EPYC).", "PBEsol+U DFPT Γ-point phonons, permittivity and Born charges with their ground state (36 atoms, 54 k-points, further k-points of its own for the field's response, spin-polarised): 9.2 min on 16 vCPUs (Intel Xeon).", "PBEsol+U single point with Berry-phase polarisation, 9 runs (36 atoms, 128 k-points, spin-polarised): 45 to 89 s each on 16 vCPUs (Intel Xeon), summing to 9.6 min.", "Together these used 55 vCPU-hours."]}}